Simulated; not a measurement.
{"formula": "FePt5P", "space_group": "P4/mmm", "property": "Bader charges", "method": {"name": "r²SCAN, with Bader's analysis of the density", "program": "our DFT code", "known_error": "In our tests on over 100 crystals, our DFT code's and VASP's mean charges of an element differed by 0.01 e in the median, and by about 0.3 e at most, in perchlorates, where our DFT code's match a calculation with all the electrons."}, "notes": ["Sites are numbered by element in the order of the structure's list, and are given only where an element's atoms differ by 0.05 e or more.", "A Bader charge is not an oxidation state: in a salt it's usually smaller, and in an alloy it also counts how the atoms share the space.", "Our own script averages the atoms' charges, and gives any maximum of the density on a bond between two like atoms of a non-metal or metalloid to those atoms.", "Electrons between the atoms, as in an electride, count as an atom's unless the density has a maximum there.", "The values leave out spin–orbit coupling.", "The remaining notes are on the crystal's structure and ground state.", "r²SCAN can give a metal moments that are too large, or that the real one lacks, and can choose the wrong order."], "structure": {"cell": {"a": 3.907, "c": 6.854}, "sites": [["Fe", "1a", 0, 0, 0], ["Pt", "1c", 0.5, 0.5, 0], ["Pt", "4i", 0, 0.5, 0.2879], ["P", "1d", 0.5, 0.5, 0.5]], "relaxed_in": "r²SCAN", "starting_structure": "a calculated one, made by putting other elements into a structure from the Materials Project or the Crystallography Open Database and relaxing it with the learned potential PET-OMat"}, "values": {"mean_charges_e": {"Fe": 1.1, "Pt": -0.28, "P": 0.32}, "charges_of_unlike_sites_e": {"Pt1": -0.4, "Pt2": -0.26}, "mean_basin_volumes_Å3": {"Fe": 9.7, "Pt": 16.8, "P": 10.8}}, "ground_state": {"method": "r²SCAN", "program": "our DFT code", "energy_above_hull_meV_per_atom": 0, "magnetic_order": "antiferromagnetic"}, "run_times": {"this_property": ["Our DFT code, r²SCAN single point with Bader charges (14 atoms, 480 k-points, spin-polarised): 60 s on 16 vCPUs (AMD EPYC)."]}}